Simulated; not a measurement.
{"step": "Al(C2H5)(dmap)* → Al(C2H5)* + dmap*", "abbreviations": {"dmap": "1-dimethylamino-2-propoxide, C5H12NO"}, "face": "θ-CuAl₂(001)", "about": "Part of a network of reactions for the thermal atomic layer deposition of CuAl2 on itself. The slab was cut from the crystal at rev-vdW-DF2's lattice (a = 6.044, c = 4.870 Å), and is 7.1 Å thick, with its lowest 55% of atoms held and Al outermost. In rev-vdW-DF2 it had the lowest surface energy of 29 endings of 9 low-index faces that aren't polar, each in its smallest cell, at chemical potentials midway between those of the film's equilibria with its two neighbouring solids. In rev-vdW-DF2's tests of this slab with Cl, CO and an adatom, a finer k-mesh than the energies' moved an energy of adsorption by up to 0.07 eV (5.8%), a wider cell (where the site was the same) by 0.02 eV (1.8%), and more held layers by 0.10 eV (8.0%), where the percentages are of those energies' mean size. The film is taken to be this form of the crystal, though it may grow in another, or be amorphous.", "method": "Plane-wave PAW DFT in our DFT code. rev-vdW-DF2 made the structures and vibrations, from starts that learned potentials proposed, and r²SCAN+rVV10, optB88-vdW and RPBE are single points on those structures. optB88-vdW is close kin to rev-vdW-DF2, so their agreement shows little, and RPBE has no dispersion, so it binds large fragments too weakly. A star marks what is adsorbed. Each fragment is alone in its cell on a clean face, where a film that grows is crowded and rough. Energies are electronic, with no zero-point energy unless they say so. The slab is Al80Cu30, with its lowest 60 atoms held, in a cell of 1.83 nm² by 25 Å, with a dipole correction. Its k-mesh is 2×2 shifted for structures and 3×3 for energies, which are extrapolated from a Gaussian smearing of 0.2 eV. Each energy had a search for lower electronic states. rev-vdW-DF2's also tested for a magnet, and the other methods have spin only where it found one. Wavenumbers are with the slab held still, so by the reduced mass the stretch of a bond to one of its atoms is too low, by up to about half where that atom is much the lighter. Reactants and products are each at their lowest found, and apart, from runs that aren't among those timed here. Atoms count as bonded within 1.22 times the sum of their covalent radii plus 0.1 Å, and hollows of different stacking aren't told apart.", "search": "The learned potential PET-MAD began 32 scans, and refined the lowest, which it also tried at 24 other places. Another learned potential climbed from 32 copies of the lowest tops. DFT tried 2 of the lowest paths, and a lower one may exist. Moves between sites and conformers are taken to be faster than the step. One calculator jumped between all these structures, which is the likely cause of any warning on its trajectory's energy.", "known_errors": ["Against 15 barriers of small molecules on Ru, Rh, Ir and NiAl, derived from measurements (three are those of functionals that match molecular beams, one of them RPBE), the mean absolute error was 0.41 eV (46% of the mean size) in rev-vdW-DF2, 0.50 (55%) in r²SCAN+rVV10, 0.35 (39%) in optB88-vdW and 0.16 (18%) in RPBE. On average rev-vdW-DF2 put the 7 from the gas 0.56 eV (77%) too low, the 5 splittings on the surface 0.29 eV (31%) too low and the 3 recombinations 0.28 eV (22%) too high. In rev-vdW-DF2, 29 differences between them of over 0.2 eV (0.87 on average) were 58% off, and 86% had the right sign. So rev-vdW-DF2 missed our pass mark (0.2 eV and 25%, with differences under 50% off and 85% right in sign). RPBE met it. Trends between faces are barely tested. No measured case had a halogen, a precursor or a large ligand, or was on Mo or a silicide.", "In all 26 whole reactions that were checked against tabulated enthalpies (of metal halides, carbonyls and RuO₄), all four methods put the way from the gaseous precursor to the film too far uphill, by a mean 1.6 to 1.9 eV a molecule (47% to 57% of the mean size). Their spread doesn't show this error, and how it's shared among the steps is unknown.", "A random 162 steps were searched again on PET-MAD alone, about three times as hard and from another seed. In rev-vdW-DF2 its top was over 0.1 eV lower (about 14% of a typical barrier) in 24, and that much higher in 11. Only 10 of the lower ones were converged saddles that lead to the products, and those were at most 0.5 eV lower.", "As a test of the program alone, VASP made r²SCAN+rVV10 single points on the same structures for 1099 steps of smaller fragments without spin. Its barriers differed from our DFT code's by a mean 0.004 eV (0.6% of their mean size), and by at most 0.03."], "outcome": "The top is a saddle that was converged on DFT's forces, with a negative curvature along its mode. DFT relaxations from its two sides gave the structures before and after it. Those could stop at 0.05 eV/Å, so either may be a shelf and no true minimum. It's the highest point of a path of several stages, not all of which DFT followed.", "top_above_the_reactants_eV": {"rev-vdW-DF2": 0.99, "r²SCAN+rVV10": 1.21, "optB88-vdW": 1.0, "RPBE": 1.05, "range": "0.22 eV, 21% of their mean size (0.22 eV without RPBE)"}, "reaction_energy_eV": {"rev-vdW-DF2": 0.21, "r²SCAN+rVV10": -0.01, "optB88-vdW": 0.3, "RPBE": 0.31, "range": "0.32 eV, 154% of their mean size (0.31 eV without RPBE)", "signs": "too near zero to tell"}, "rates": {"about": "By transition-state theory, at kT/h over the highest in free energy of the top and the two sides, with no tunnelling, diffusion or count of equivalent paths. Where two fragments meet, a constant is per site, and is to be multiplied by both coverages. The adsorbate's atoms vibrate harmonically on a rigid slab, with imaginary modes and those under 50 cm⁻¹ raised to that, which understates the entropy of what is loosely bound.", "°C": [200, 300, 400], "forward": {"rev-vdW-DF2_zero_point_change_to_the_top_eV": -0.03, "rev-vdW-DF2_prefactor_over_the_top_at_300_°C_per_s": "4.4e+12", "log10_rate_constant_per_s": {"rev-vdW-DF2": [2.4, 4.2, 5.5], "r²SCAN+rVV10": [0.1, 2.3, 3.9], "optB88-vdW": [2.4, 4.2, 5.5], "RPBE": [1.7, 3.7, 5.0], "range": [2.3, 1.9, 1.6], "range_without_RPBE": [2.3, 1.9, 1.6]}}, "backward": {"rev-vdW-DF2_zero_point_change_to_the_top_eV": -0.01, "rev-vdW-DF2_prefactor_over_the_top_at_300_°C_per_s": "1.1e+12", "log10_rate_constant_per_s": {"rev-vdW-DF2": [3.8, 5.3, 6.3], "r²SCAN+rVV10": [-0.7, 1.5, 3.1], "optB88-vdW": [4.8, 6.1, 7.0], "RPBE": [4.3, 5.7, 6.6], "range": [5.5, 4.6, 3.9], "range_without_RPBE": [5.5, 4.6, 3.9]}}}, "in_rev-vdW-DF2": {"apart": {"Al(C2H5)(dmap)*": "Al to 3 Al; O to 1 Al", "Al(C2H5)*": "Al to 4 Al and 1 Cu", "dmap*": "O to 2 Al; N to 1 Al"}, "along_the_path": {"before": {"eV_against_the_top_on_the_structures_mesh": -0.33, "parting_Al1–O15_Å": 1.92, "bonded": "Al to 3 Al; O to 1 Al; N to 1 Al"}, "top": {"eV_against_the_top_on_the_structures_mesh": 0.0, "parting_Al1–O15_Å": 2.55, "bonded": "Al to 2 Al; O to 2 Al; N to 1 Al"}, "after": {"eV_against_the_top_on_the_structures_mesh": -0.33, "parting_Al1–O15_Å": 4.02, "bonded": "Al to 3 Al; O to 2 Al; N to 1 Al"}}, "at_the_top": {"bonds_to_the_slab_Å": {"Al1–Al(s)": [2.54, 2.57], "O15–Al(s)": [1.94, 2.12], "N19–Al(s)": [2.33]}, "own_bonds_Å": {"Al1–C2": 2.01, "C2–C5": 1.54, "C9–C13": 1.52, "C13–O15": 1.45, "C13–C16": 1.52, "C16–N19": 1.49, "N19–C20": 1.48, "N19–C24": 1.48}, "bader_charge_e": "not given, as its basins were doubtful", "work_function_eV": {"clean": 4.06, "with_it": 3.34}, "largest_move_of_a_slab_atom_Å": 0.73, "wavenumbers_cm-1": "104i 45 62 71 73 90 123 131 148 152 175 181 199 202 218 228 270 271 278 323 328 415 453 462 508 544 552 582 818 832 888 904 914 925 976 984 998 1046 1069 1076 1117 1151 1154 1176 1209 1224 1257 1295 1309 1356 1361 1366 1381 1394 1409 1419 1428 1432 1436 1441 1443 1444 1448 1454 2841 2901 2905 2910 2916 2917 2946 2965 2969 2979 2983 2985 3003 3007 3018 3021 3030", "structure_Å": "Al1 0.00 0.00 1.96; C2 -0.56 -0.07 3.88; H3 -0.30 0.84 4.45; H4 -1.66 -0.06 3.81; C5 -0.10 -1.33 4.64; H6 -0.58 -1.41 5.63; H7 0.99 -1.34 4.80; H8 -0.35 -2.24 4.08; C9 1.39 3.29 3.78; H10 1.04 4.14 3.17; H11 0.51 2.73 4.11; H12 1.91 3.70 4.66; C13 2.33 2.42 2.97; H14 3.19 3.05 2.63; O15 1.70 1.89 1.78; C16 2.85 1.20 3.71; H17 2.00 0.56 3.97; H18 3.37 1.48 4.65; N19 3.78 0.42 2.84; C20 5.15 0.95 2.99; H21 5.83 0.38 2.34; H22 5.19 2.01 2.70; H23 5.48 0.84 4.04; C24 3.78 -1.00 3.25; H25 4.05 -1.08 4.32; H26 2.78 -1.44 3.08; H27 4.52 -1.55 2.66; Al(s) 1.13 -1.53 0.23; Al(s) -1.29 0.98 0.01; Al(s) 3.09 0.76 0.64; Al(s) 1.06 2.91 0.27"}}, "notes": ["Whatever has over nine atoms other than H is in a wider cell than the rest. Each energy is taken against its own cell's clean slab."], "run_times": ["a search for a fragment's poses with the learned potential PET-MAD (137 atoms): 1,768 s on 16 vCPUs (Intel Xeon).", "a search for a step's saddles with the learned potential PET-MAD (137 atoms): 3,231 s on 16 vCPUs (Intel Xeon).", "rev-vdW-DF2 search for a saddle and its ends in our DFT code, with the learned potential PET-MAD choosing the steps, 2 runs (137 atoms): 380 to 2,836 s each on 16 vCPUs (AMD EPYC, Intel Xeon).", "rev-vdW-DF2 relaxation of a slab in our DFT code (110 atoms): 31 s on 16 vCPUs (AMD EPYC).", "rev-vdW-DF2 single point on a slab in our DFT code, with a search for lower electronic states, 3 runs (110 to 137 atoms): 31 to 317 s each on 16 vCPUs (AMD EPYC).", "r²SCAN+rVV10 single point on a slab in our DFT code, with a search for lower electronic states, 2 runs (110 to 137 atoms): 165 to 217 s each on 16 vCPUs (AMD EPYC).", "optB88-vdW single point on a slab in our DFT code, with a search for lower electronic states, 2 runs (110 to 137 atoms): 66 to 94 s each on 16 vCPUs (AMD EPYC).", "RPBE single point on a slab in our DFT code, with a search for lower electronic states, 2 runs (110 to 137 atoms): 41 to 56 s each on 16 vCPUs (AMD EPYC).", "searches for saddles and their ends with a learned potential, and not DFT (137 atoms): 30 s on one shared H100.", "rev-vdW-DF2 force constants of an adsorbate by finite differences in our DFT code, 5 runs (137 atoms): 650 to 858 s each on 16 vCPUs (AMD EPYC)."]}